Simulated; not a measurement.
{"formula": "K2GaPuBr6", "space_group": "P2_1/c", "property": "electric field gradients and quadrupole couplings", "method": {"name": "r²SCAN+U (U = 1 eV on Pu)", "program": "dft", "known_error": "In our tests on 74 crystals, none a known magnet or with a U, 83 quadrupole couplings lay typically 10% from the measured ones, but small ones can be far off, and in four salts with nearly degenerate d orbitals Fe's Mössbauer splittings were mostly 1.6 to 3 times too large."}, "notes": ["The gradients are for atoms at rest. Vzz is the tensor's principal value of largest size. A coupling is the size of eQVzz/h, for the isotope's tabulated quadrupole moment Q (Stone, IAEA, INDC(NDS)-0833, 2021). A site's number counts its element's sites in the structure's order.", "Spin–orbit coupling is left out, which can move the gradients at and beside Pu. In our tests it moved some heavy elements' by next to nothing, and Bi's in Bi₂Se₃ by over half.", "The gradients are those of the magnetic state, whose order, uneven filling of the orbitals or slight distortion can give a site a gradient or an asymmetry that the structure's symmetry forbids. Where it makes a site's atoms differ, the largest is given. An NQR line leaves out the hyperfine field of that order, which would split it.", "The remaining notes are on the crystal's structure and ground state.", "r²SCAN+U can choose the wrong magnetic order, or give one to a crystal that really has none."], "caution": "Some of these results are doubtful; see the notes after them.", "values": {"sites": {"K": {"Vzz_1e21_V_per_m2": -0.76, "asymmetry": 0.86, "isotope": "39K", "quadrupole_coupling_size_MHz": 1.11, "highest_NQR_line_MHz": 0.623}, "Ga": {"Vzz_1e21_V_per_m2": -0.41, "asymmetry": 0.81, "isotope": "69Ga", "quadrupole_coupling_size_MHz": 1.7, "highest_NQR_line_MHz": 0.941}, "Pu": {"Vzz_1e21_V_per_m2": null}, "Br1": {"Vzz_1e21_V_per_m2": 7.84, "asymmetry": 0.17, "Vzz_axis": "at 22° to its shortest bond (to Pu)", "isotope": "79Br", "quadrupole_coupling_size_MHz": 58.5, "highest_NQR_line_MHz": 29.4}, "Br2": {"Vzz_1e21_V_per_m2": 10.9, "asymmetry": 0.11, "Vzz_axis": "towards a neighbouring Pu", "isotope": "79Br", "quadrupole_coupling_size_MHz": 81.1, "highest_NQR_line_MHz": 40.6}, "Br3": {"Vzz_1e21_V_per_m2": 9.51, "asymmetry": 0.47, "Vzz_axis": "at 15° to its shortest bond (to Pu)", "isotope": "79Br", "quadrupole_coupling_size_MHz": 71.0, "highest_NQR_line_MHz": 36.8}}}, "structure": {"cell": {"a": 7.65, "b": 8.323, "c": 13.261, "beta": 122.95}, "sites": [["K", "4e", 0.2079, 0.0897, 0.7448], ["Ga", "2a", 0, 0, 0], ["Pu", "2d", 0.5, 0, 0.5], ["Br", "4e", 0.1326, 0.1817, 0.4408], ["Br", "4e", 0.2631, 0.7054, 0.4333], ["Br", "4e", 0.388, 0.0455, 0.2569]], "relaxed_in": "r²SCAN+U (U = 1 eV on Pu)", "starting_structure": "a calculated one from the Alexandria database"}, "ground_state": {"method": "r²SCAN+U", "program": "dft", "energy_above_hull_meV_per_atom": 58, "magnetic_order": "ferromagnetic", "kind_of_order_is_decided_in_this_method": false}, "notes_on_the_results": {"notes": ["In 10²¹ V/m², Vzz comes out as +5.67 (asymmetry 0.86) at Pu. That isn't given as a value, since the f shell may be partly filled, and this calculation can't be relied on for which of its orbitals are filled.", "By Löwdin's projections, Br1's p orbital along the axis of Vzz holds 1.74 electrons, and the two across it 1.86 each on average; Br2's p orbital along the axis of Vzz holds 1.73 electrons, and the two across it 1.87 each on average; Br3's p orbital along the axis of Vzz holds 1.73 electrons, and the two across it 1.86 each on average. These counts move charge from anions to cations, so they compare only between sites with like neighbours, and to about 0.03 electron. In our tests an imbalance of under 0.2 electron followed the gradient poorly.", "Where the asymmetry is near 1, Vzz's sign and axis say little.", "The remaining notes are on the crystal's structure and ground state.", "The ground state's moments on plutonium are the spins alone, without the orbital moments that spin–orbit coupling brings. The real moments on plutonium, and their order, may be quite different, or they may vanish.", "The magnetic order is undecided, since the lowest states are too close to rank with confidence. The spins lie 7.7 Å or more apart and hardly couple, so they would be paramagnetic at all but the lowest temperatures.", "The gap depends on the order: in r²SCAN+U and on the same k-points, another state, with opposed spins and no net moment, has a gap that is 0.11 eV wider.", "The electrons with a U may settle in several states, and this is the lowest that a search found in this cell."]}, "run_times": {"this_property": ["r²SCAN+U single point with electric field gradients (20 atoms, 60 k-points, spin-polarised): 80 s on 16 vCPUs (Intel Xeon).", "r²SCAN+U single point (20 atoms, 60 k-points, spin-polarised): 2.1 min on 16 vCPUs (Intel Xeon).", "Together these used 54 vCPU-minutes."]}}